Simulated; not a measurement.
{"material": "RhO₂ on AlN(10-10)", "family": "contacts to nitride semiconductors", "design": {"semiconductor": "AlN", "face": "(10-10)", "contact": "RhO2"}, "name": "RhO₂ on AlN(10-10)", "semiconductor": "AlN", "semiconductor_face": "(10-10)", "contact": "RhO2", "contact_structure": "relaxed from COD 1538934", "contact_space_group": "P4_2/mnm", "spin": "none, so any magnetic order is left out", "terminating_element": null, "segregated_element": null, "method": "Periodic cells of alternating semiconductor and contact, each with two interfaces and its own orientation of the contact, which takes the strain. The learned potential PET-MAD chose each cell's endings and arrangement. Our DFT code then relaxed all but the semiconductor's middle in r²SCAN (PAW, 480 eV). A barrier joins r²SCAN's Fermi level to the bulk's HSE06 band edges through the electrostatic potential in that middle, with spin–orbit coupling in the valence edge. It and the interface energy are means of the cell's two interfaces. The interface energy is against the bulk semiconductor and the strained contact, whose strain energy is the learned potential's, at the chemical potentials given, which are in the middle of any range that is left free, and against the pure element for any added atoms. That with no reservoir has each cell at the potentials that favour it least, of those that the two crystals allow. A relaxation has settled once its forces are under 0.12 eV/Å and the next step promises under 0.03 eV, or once they are under 0.35 eV/Å and two steps have gained under 0.03 eV.", "check_against_measurements": {"summary": "This method failed its comparison with measurements on such contacts. Against published electron barriers of 13 contacts on GaN and AlN, it was 1.16 eV off (root mean square), though studies of n-type and p-type layers differ by more than that among themselves. Within one study, the difference between two contacts was 1.00 eV off, which is worse than the 0.42 eV of predicting none. AlGaN₂, BN, most compounds and interface energies are unchecked. That comparison came before the search was made to favour stoichiometric faces, and a rerun of most of its cases was still worse than predicting none. The calculated gaps of GaN and AlN are 3.15 and 5.61 eV, against a measured 3.43 (Liu et al., MRS Proceedings) and 6.02 (Physical Review B 82, 075208, 2010). So these values are this method's, and aren't known to be a real contact's.", "properties": {}}, "notes": ["every interface is clean and at 0 K; the search lets the outer 3 to 4 Å of each crystal mix, which for a reactive metal can take up most or all of the contact, as that may be only 11 Å thick", "the search is short and can miss the lowest arrangement, and the barriers have no image lowering or band bending", "the k-mesh is shifted to leave out the zone's centre, so states at a band's very edge aren't sampled; a negative barrier means that the Fermi level lies in the band, and its size is rough", "VASP supplied the band edges' small steps from the k-mesh to the true extrema, and the spin–orbit shift", "in choosing the cells, any more or less N than a stoichiometric face has was priced at whichever end of the semiconductor's range of chemical potentials favours it least"], "caution": "Some of these results are doubtful; see the notes after them.", "electron_barrier_eV": 3.41, "hole_barrier_eV": 2.19, "hse06_band_gap_eV": 5.61, "interface_energy_J_per_m2": -2.49, "interface_energy_with_no_reservoir_J_per_m2": -0.45, "values_are": "means over the cells", "cells_without_a_result": 0, "barrier_standard_error_eV": 0.54, "barrier_standard_error_is": "from the difference between a cell's two interfaces", "chemical_potentials_against_the_elements_eV": {"Al": -1.63, "N": -1.63, "Rh": -1.43, "O": -0.71}, "cells": [{"contact_face": "(210)", "contact_strains_percent": [0.6, -0.8], "area_angstrom2": 61.8, "formula": "Al74N67O56Rh25", "electron_barrier_eV": 3.41, "hole_barrier_eV": 2.19, "interface_energy_J_per_m2": -2.49, "rough_electron_barriers_at_the_semiconductors_upper_and_lower_faces_from_the_field_in_its_middle_eV": [3.95, 2.88], "k_mesh": [4, 4, 1], "largest_force_eV_per_angstrom": 0.093, "relaxation_settled": true, "thickest_mixed_layer_angstrom": 1.6, "contact_atoms": 81, "contact_atoms_over_3.6_angstrom_from_the_semiconductors": 38, "structure_from_the_learned_potential": {"lattice_angstrom": [[6.212, 0.0, 0.0], [0.0, 9.947, 0.0], [0.334, -4.338, 37.673]], "species": ["O", "O", "O", "O", "Rh", "Rh", "Rh", "O", "O", "Rh", "O", "O", "O", "Al", "Al", "Rh", "Rh", "O", "O", "O", "O", "Al", "Al", "Al", "Al", "O", "N", "O", "O", "N", "N", "Al", "Al", "N", "Al", "N", "Al", "Al", "Al", "N", "N", "N", "N", "Al", "Al", "N", "N", "Al", "Al", "Al", "Al", "N", "N", "Al", "N", "N", "Al", "N", "N", "Al", "Al", "Al", "N", "Al", "N", "Al", "N", "Al", "N", "Al", "N", "Al", "N", "Al", "N", "Al", "N", "Al", "N", "Al", "N", "Al", "N", "Al", "N", "Al", "N", "Al", "N", "Al", "N", "Al", "N", "Al", "N", "Al", "N", "Al", "N", "Al", "N", "Al", "N", "Al", "N", "Al", "N", "Al", "N", "Al", "N", "Al", "N", "Al", "N", "Al", "N", "Al", "N", "Al", "N", "Al", "N", "Al", "N", "Al", "N", "Al", "N", "Al", "N", "Al", "N", "Al", "N", "Al", "N", "Al", "N", "Al", "N", "Al", "N", "N", "Al", "N", "N", "Al", "Al", "Al", "N", "N", "Al", "Al", "N", "Al", "N", "Al", "N", "O", "O", "N", "O", "Al", "Al", "O", "O", "O", "O", "Al", "Rh", "O", "O", "Rh", "O", "O", "O", "Rh", "O", "Rh", "Rh", "O", "O", "O", "Rh", "Rh", "O", "O", "O", "O", "Rh", "Rh", "O", "O", "O", "O", "Rh", "Rh", "O", "O", "O", "O", "Rh", "Rh", "O", "O", "O", "O", "Rh", "Rh", "O", "O", "O", "O", "Rh", "Rh", "O", "O", "O", "O", "Rh", "Rh"], "cartesian_positions_angstrom": [[0.0, 2.574, -16.31], [3.109, 2.582, -16.216], [4.321, 7.239, -16.389], [1.884, 7.241, -16.396], [1.557, 3.748, -16.086], [4.661, 3.753, -16.091], [-0.004, 7.246, -16.158], [1.689, 0.248, -15.935], [4.518, 0.244, -15.94], [3.1, 8.645, -15.852], [-0.002, 5.277, -15.278], [3.102, 4.979, -15.227], [-0.002, 8.601, -14.472], [1.618, 5.168, -13.959], [4.586, 5.165, -13.96], [4.691, 9.892, -13.976], [1.516, 9.89, -13.971], [1.481, 3.228, -13.825], [4.729, 3.228, -13.825], [4.523, 6.906, -13.563], [1.685, 6.907, -13.562], [3.105, 7.88, -13.212], [-0.002, 7.338, -13.083], [-0.001, 2.591, -13.005], [3.104, 2.864, -12.976], [3.106, 0.994, -12.965], [-0.003, 0.718, -12.919], [6.208, 5.328, -12.809], [3.103, 4.863, -12.801], [3.104, 8.174, -11.334], [-0.002, 8.025, -11.319], [3.103, 0.131, -11.251], [-0.003, 9.913, -11.205], [-0.002, 3.067, -11.181], [-0.002, 4.937, -11.083], [3.104, 2.996, -11.084], [3.103, 4.876, -11.035], [1.571, 7.497, -10.396], [4.638, 7.497, -10.396], [4.67, 0.578, -10.319], [1.536, 0.578, -10.319], [1.561, 5.588, -10.29], [4.645, 5.588, -10.29], [4.678, 2.455, -10.26], [1.53, 2.455, -10.26], [1.556, 8.05, -8.572], [4.654, 8.05, -8.572], [4.654, 9.94, -8.521], [1.555, 9.94, -8.521], [1.55, 4.994, -8.482], [4.659, 4.994, -8.483], [4.667, 3.091, -8.495], [1.543, 3.091, -8.495], [-0.001, 7.478, -7.649], [-0.002, 0.59, -7.629], [3.104, 0.596, -7.63], [3.105, 7.474, -7.643], [-0.002, 5.582, -7.612], [3.104, 5.576, -7.611], [3.105, 2.498, -7.611], [-0.001, 2.492, -7.598], [3.106, 0.012, -5.827], [3.106, 8.061, -5.844], [3.106, 4.988, -5.817], [3.106, 3.089, -5.827], [6.212, 0.009, -5.827], [6.212, 8.059, -5.846], [6.212, 4.99, -5.817], [6.212, 3.09, -5.821], [1.553, 7.475, -4.931], [1.553, 5.576, -4.931], [1.553, 2.501, -4.931], [1.553, 0.602, -4.931], [4.659, 7.475, -4.931], [4.659, 5.576, -4.931], [4.659, 2.501, -4.931], [4.659, 0.602, -4.931], [4.659, 0.014, -3.138], [4.659, 8.062, -3.138], [4.659, 4.988, -3.138], [4.659, 3.089, -3.138], [1.553, 0.014, -3.138], [1.553, 8.062, -3.138], [1.553, 4.988, -3.138], [1.553, 3.089, -3.138], [3.106, 7.475, -2.242], [3.106, 5.576, -2.242], [3.106, 2.501, -2.242], [3.106, 0.602, -2.242], [6.212, 7.475, -2.242], [6.212, 5.576, -2.242], [6.212, 2.501, -2.242], [6.212, 0.602, -2.242], [6.212, 0.014, -0.448], [6.212, 8.062, -0.448], [6.212, 4.988, -0.448], [6.212, 3.089, -0.448], [3.106, 0.014, -0.448], [3.106, 8.062, -0.448], [3.106, 4.988, -0.448], [3.106, 3.089, -0.448], [4.659, 7.475, 0.448], [4.659, 5.576, 0.448], [4.659, 2.501, 0.448], [4.659, 0.602, 0.448], [1.553, 7.475, 0.448], [1.553, 5.576, 0.448], [1.553, 2.501, 0.448], [1.553, 0.602, 0.448], [1.553, 0.014, 2.242], [1.553, 8.062, 2.242], [1.553, 4.988, 2.242], [1.553, 3.089, 2.242], [4.659, 0.014, 2.242], [4.659, 8.062, 2.242], [4.659, 4.988, 2.242], [4.659, 3.089, 2.242], [6.212, 7.475, 3.138], [6.212, 5.576, 3.138], [6.212, 2.501, 3.138], [6.212, 0.602, 3.138], [3.106, 7.475, 3.138], [3.106, 5.576, 3.138], [3.106, 2.501, 3.138], [3.106, 0.602, 3.138], [3.106, 0.014, 4.931], [3.106, 8.062, 4.931], [3.106, 4.988, 4.931], [3.106, 3.089, 4.931], [6.212, 0.014, 4.931], [6.212, 8.062, 4.931], [6.212, 4.988, 4.931], [6.212, 3.089, 4.931], [1.547, 7.469, 5.825], [1.555, 5.568, 5.876], [1.561, 2.506, 5.83], [1.558, 0.607, 5.813], [4.666, 7.462, 5.804], [4.654, 5.565, 5.867], [4.648, 2.51, 5.825], [4.658, 0.616, 5.794], [4.652, 9.961, 7.574], [4.711, 8.056, 7.556], [1.514, 8.055, 7.598], [1.59, 9.961, 7.616], [4.616, 3.108, 7.628], [1.568, 3.105, 7.635], [4.543, 4.989, 7.694], [1.654, 4.986, 7.708], [6.196, 2.481, 8.408], [6.206, 5.462, 8.606], [6.218, 0.616, 8.408], [6.203, 7.448, 8.509], [3.128, 7.624, 8.446], [3.14, 0.559, 8.481], [3.091, 2.452, 8.571], [3.1, 5.701, 8.679], [6.136, 9.857, 10.119], [6.089, 3.616, 10.005], [6.079, 8.068, 10.144], [3.227, 8.09, 10.11], [6.127, 4.841, 9.894], [3.024, 2.512, 10.31], [3.19, 0.704, 10.526], [3.08, 6.467, 10.701], [1.497, 0.104, 10.772], [4.979, 0.929, 10.89], [1.522, 6.273, 11.537], [4.584, 6.22, 11.619], [6.104, 7.225, 11.752], [5.611, 2.759, 11.796], [2.997, 0.551, 12.489], [1.006, 2.048, 12.472], [1.129, 10.098, 12.683], [5.578, 8.744, 12.767], [6.21, 4.322, 12.801], [3.15, 4.25, 12.916], [2.92, 2.37, 13.04], [1.804, 8.389, 13.257], [1.66, 5.387, 13.355], [4.713, 5.356, 13.426], [0.081, 6.558, 13.618], [4.747, 2.195, 13.565], [3.22, 6.47, 13.945], [0.29, 8.272, 14.495], [3.362, 8.311, 14.519], [0.481, 0.302, 14.718], [3.495, 0.215, 15.086], [4.932, 4.744, 15.232], [1.829, 4.706, 15.193], [5.065, 1.406, 15.374], [2.003, 1.406, 15.442], [4.93, 7.974, 15.63], [1.854, 8.011, 15.713], [0.395, 2.559, 15.687], [3.514, 2.513, 15.932], [0.318, 4.367, 16.36], [3.428, 4.378, 16.408], [0.328, 6.198, 17.052], [3.422, 6.19, 17.125], [5.068, 0.767, 17.306], [1.862, 0.773, 17.362], [4.992, 7.363, 17.475], [1.882, 7.35, 17.511], [5.018, 4.006, 17.536], [1.828, 3.982, 17.522], [0.33, 8.517, 17.827], [3.439, 8.492, 17.945], [0.341, 0.337, 18.563], [3.449, 0.383, 18.506], [0.329, 2.151, 19.41], [3.435, 2.276, 18.878], [5.048, 6.867, 19.374], [1.823, 6.871, 19.395], [4.93, 3.394, 19.35], [1.927, 3.396, 19.346], [4.979, 10.008, 19.76], [1.92, 10.009, 19.768], [0.325, 4.432, 20.106], [3.428, 4.659, 19.661], [0.329, 6.359, 20.577], [3.439, 6.568, 20.46]]}, "structure_relaxed_in_r2scan": {"lattice_angstrom": [[6.212, 0.0, 0.0], [0.0, 9.947, 0.0], [0.303, -4.4, 37.726]], "species": ["O", "O", "O", "O", "Rh", "Rh", "Rh", "O", "O", "Rh", "O", "O", "O", "Al", "Al", "Rh", "Rh", "O", "O", "O", "O", "Al", "Al", "Al", "Al", "O", "N", "O", "O", "N", "N", "Al", "Al", "N", "Al", "N", "Al", "Al", "Al", "N", "N", "N", "N", "Al", "Al", "N", "N", "Al", "Al", "Al", "Al", "N", "N", "Al", "N", "N", "Al", "N", "N", "Al", "Al", "Al", "N", "Al", "N", "Al", "N", "Al", "N", "Al", "N", "Al", "N", "Al", "N", "Al", "N", "Al", "N", "Al", "N", "Al", "N", "Al", "N", "Al", "N", "Al", "N", "Al", "N", "Al", "N", "Al", "N", "Al", "N", "Al", "N", "Al", "N", "Al", "N", "Al", "N", "Al", "N", "Al", "N", "Al", "N", "Al", "N", "Al", "N", "Al", "N", "Al", "N", "Al", "N", "Al", "N", "Al", "N", "Al", "N", "Al", "N", "Al", "N", "Al", "N", "Al", "N", "Al", "N", "Al", "N", "Al", "N", "Al", "N", "N", "Al", "N", "N", "Al", "Al", "Al", "N", "N", "Al", "Al", "N", "Al", "N", "Al", "N", "O", "O", "N", "O", "Al", "Al", "O", "O", "O", "O", "Al", "Rh", "O", "O", "Rh", "O", "O", "O", "Rh", "O", "Rh", "Rh", "O", "O", "O", "Rh", "Rh", "O", "O", "O", "O", "Rh", "Rh", "O", "O", "O", "O", "Rh", "Rh", "O", "O", "O", "O", "Rh", "Rh", "O", "O", "O", "O", "Rh", "Rh", "O", "O", "O", "O", "Rh", "Rh", "O", "O", "O", "O", "Rh", "Rh"], "cartesian_positions_angstrom": [[-0.0, 2.56, -16.293], [3.108, 2.568, -16.191], [4.34, 7.32, -16.387], [1.864, 7.322, -16.394], [1.557, 3.756, -16.093], [4.66, 3.757, -16.094], [-0.004, 7.256, -16.143], [1.673, 0.264, -15.919], [4.531, 0.265, -15.924], [3.104, 8.694, -15.892], [0.001, 5.303, -15.261], [3.106, 5.023, -15.256], [-0.001, 8.584, -14.439], [1.628, 5.183, -13.967], [4.584, 5.182, -13.966], [4.689, 9.9, -13.941], [1.52, 9.899, -13.942], [1.486, 3.243, -13.832], [4.726, 3.242, -13.834], [4.522, 6.899, -13.529], [1.69, 6.9, -13.529], [3.106, 7.903, -13.258], [-0.0, 7.329, -13.079], [-0.0, 2.614, -13.022], [3.106, 2.888, -12.989], [3.104, 1.028, -12.958], [-0.0, 0.748, -12.941], [6.212, 5.324, -12.808], [3.106, 4.856, -12.804], [3.106, 8.172, -11.332], [0.0, 8.031, -11.31], [3.106, 0.125, -11.271], [-0.0, 9.922, -11.227], [0.0, 3.076, -11.178], [0.0, 4.943, -11.091], [3.106, 3.012, -11.083], [3.106, 4.89, -11.046], [1.576, 7.506, -10.404], [4.635, 7.506, -10.405], [4.671, 0.582, -10.323], [1.54, 0.582, -10.324], [1.563, 5.594, -10.288], [4.649, 5.594, -10.288], [4.678, 2.457, -10.269], [1.534, 2.457, -10.269], [1.557, 8.054, -8.572], [4.655, 8.054, -8.572], [4.656, 9.945, -8.53], [1.556, 9.945, -8.531], [1.552, 4.996, -8.487], [4.66, 4.996, -8.487], [4.668, 3.093, -8.497], [1.544, 3.093, -8.497], [-0.0, 7.48, -7.653], [0.0, 0.592, -7.632], [3.106, 0.598, -7.632], [3.106, 7.477, -7.646], [-0.0, 5.583, -7.613], [3.106, 5.578, -7.61], [3.106, 2.498, -7.615], [-0.0, 2.493, -7.602], [3.106, 0.013, -5.83], [3.106, 8.062, -5.846], [3.106, 4.988, -5.818], [3.106, 3.089, -5.828], [6.212, 0.01, -5.83], [6.212, 8.059, -5.848], [6.212, 4.99, -5.82], [6.212, 3.091, -5.822], [1.553, 7.475, -4.931], [1.553, 5.576, -4.931], [1.553, 2.501, -4.931], [1.553, 0.602, -4.931], [4.659, 7.475, -4.931], [4.659, 5.576, -4.931], [4.659, 2.501, -4.931], [4.659, 0.602, -4.931], [4.659, 0.014, -3.138], [4.659, 8.062, -3.138], [4.659, 4.988, -3.138], [4.659, 3.089, -3.138], [1.553, 0.014, -3.138], [1.553, 8.062, -3.138], [1.553, 4.988, -3.138], [1.553, 3.089, -3.138], [3.106, 7.475, -2.242], [3.106, 5.576, -2.242], [3.106, 2.501, -2.242], [3.106, 0.602, -2.242], [6.212, 7.475, -2.242], [6.212, 5.576, -2.242], [6.212, 2.501, -2.242], [6.212, 0.602, -2.242], [6.212, 0.014, -0.448], [6.212, 8.062, -0.448], [6.212, 4.988, -0.448], [6.212, 3.089, -0.448], [3.106, 0.014, -0.448], [3.106, 8.062, -0.448], [3.106, 4.988, -0.448], [3.106, 3.089, -0.448], [4.659, 7.475, 0.448], [4.659, 5.576, 0.448], [4.659, 2.501, 0.448], [4.659, 0.602, 0.448], [1.553, 7.475, 0.448], [1.553, 5.576, 0.448], [1.553, 2.501, 0.448], [1.553, 0.602, 0.448], [1.553, 0.014, 2.242], [1.553, 8.062, 2.242], [1.553, 4.988, 2.242], [1.553, 3.089, 2.242], [4.659, 0.014, 2.242], [4.659, 8.062, 2.242], [4.659, 4.988, 2.242], [4.659, 3.089, 2.242], [6.212, 7.475, 3.138], [6.212, 5.576, 3.138], [6.212, 2.501, 3.138], [6.212, 0.602, 3.138], [3.106, 7.475, 3.138], [3.106, 5.576, 3.138], [3.106, 2.501, 3.138], [3.106, 0.602, 3.138], [3.106, 0.014, 4.931], [3.106, 8.062, 4.931], [3.106, 4.988, 4.931], [3.106, 3.089, 4.931], [6.212, 0.014, 4.931], [6.212, 8.062, 4.931], [6.212, 4.988, 4.931], [6.212, 3.089, 4.931], [1.547, 7.469, 5.826], [1.555, 5.568, 5.874], [1.558, 2.502, 5.831], [1.558, 0.605, 5.815], [4.665, 7.467, 5.809], [4.654, 5.57, 5.862], [4.65, 2.504, 5.821], [4.659, 0.611, 5.801], [4.652, 9.963, 7.595], [4.702, 8.058, 7.563], [1.516, 8.051, 7.598], [1.588, 9.959, 7.624], [4.626, 3.107, 7.604], [1.561, 3.101, 7.627], [4.56, 4.986, 7.686], [1.635, 4.98, 7.71], [6.193, 2.49, 8.426], [6.201, 5.472, 8.597], [6.225, 0.62, 8.434], [6.199, 7.441, 8.51], [3.122, 7.586, 8.448], [3.133, 0.585, 8.485], [3.101, 2.485, 8.539], [3.103, 5.667, 8.679], [6.165, 9.86, 10.159], [6.039, 3.62, 10.025], [6.098, 8.069, 10.14], [3.21, 8.016, 10.104], [6.07, 4.848, 9.942], [3.087, 2.596, 10.271], [3.186, 0.802, 10.492], [3.089, 6.401, 10.693], [1.547, 0.09, 10.806], [4.96, 0.921, 10.88], [1.531, 6.247, 11.559], [4.58, 6.243, 11.672], [6.139, 7.209, 11.736], [5.476, 2.756, 11.805], [3.037, 0.692, 12.469], [0.958, 2.094, 12.226], [1.187, 10.174, 12.733], [5.752, 8.815, 12.69], [6.151, 4.282, 12.814], [3.187, 4.192, 12.818], [2.711, 2.375, 13.207], [1.835, 8.456, 13.379], [1.633, 5.306, 13.357], [4.704, 5.331, 13.451], [0.089, 6.531, 13.612], [4.649, 2.17, 13.651], [3.181, 6.405, 13.968], [0.266, 8.251, 14.503], [3.332, 8.23, 14.638], [0.429, 0.279, 14.765], [3.446, 0.154, 15.173], [4.895, 4.718, 15.274], [1.805, 4.621, 15.214], [4.999, 1.366, 15.438], [1.935, 1.35, 15.546], [4.922, 7.892, 15.686], [1.798, 7.924, 15.783], [0.329, 2.505, 15.774], [3.463, 2.466, 16.017], [0.283, 4.322, 16.399], [3.391, 4.34, 16.445], [0.302, 6.135, 17.124], [3.391, 6.15, 17.134], [5.03, 0.69, 17.37], [1.824, 0.687, 17.413], [4.972, 7.296, 17.535], [1.852, 7.286, 17.579], [4.995, 3.942, 17.564], [1.785, 3.911, 17.547], [0.3, 8.451, 17.899], [3.415, 8.428, 18.001], [0.303, 0.295, 18.622], [3.42, 0.322, 18.558], [0.293, 2.088, 19.498], [3.403, 2.208, 18.948], [5.009, 6.83, 19.431], [1.794, 6.829, 19.457], [4.894, 3.35, 19.382], [1.896, 3.346, 19.379], [4.94, 9.927, 19.802], [1.89, 9.926, 19.804], [0.293, 4.38, 20.154], [3.394, 4.653, 19.544], [0.295, 6.297, 20.622], [3.405, 6.481, 20.512]]}}], "notes_on_the_results": {"notes": ["in its cell the two crystals have mixed, so the interface isn't abrupt: the barrier there is that of the mixed layer found, and not of the contact's own crystal and face, and the interface energy includes the heat of that reaction, as far as this thin cell and short search let it go", "the search could add or remove atoms at the chemical potentials given, as if from a reservoir, and the interface energy includes what that gained; had the two crystals been their only source, with pure elements left over, the same cells would give −0.45 J/m², or less if those elements reacted in turn"]}, "run_times": ["structure search with the learned potential PET-MAD, 3 runs (199 to 237 atoms): 769 to 801 s each on 16 vCPUs (Intel Xeon).", "r²SCAN relaxation in our DFT code (222 atoms): 844 s on 16 vCPUs (Intel Xeon).", "r²SCAN single point in our DFT code (222 atoms): 2,118 s on 16 vCPUs (Intel Xeon)."]}